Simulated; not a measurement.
{"formula": "Be2Cm2GeO7", "space_group": "P-42_1m", "property": "altermagnetism and spin splitting", "method": {"name": "r²SCAN", "program": "dft", "known_error": "Its classing of a given order agreed with a second analysis for all 137 antiferromagnets in our tests, and r²SCAN overstated the largest splitting by 40% in the one metal that we set against photoemission (Yang et al., arXiv:2405.12575)."}, "notes": ["These values belong to the calculated collinear order, which may well not be the real one, and another order would have others.", "The remaining notes are on the crystal's structure and ground state.", "Nearly all the compounds of Cm from which the hull is built are copies of like elements' compounds, so a missing competing phase is likelier than usual.", "The gap in r²SCAN is typically 20 to 30% too narrow, by our tests.", "With spin–orbit coupling a gap in r²SCAN is usually too narrow, so it needn't be nearer the real one than the gap without.", "r²SCAN can choose the wrong magnetic order, or give one to a crystal that really has none."], "caution": "Some of these results are doubtful; see the notes after them.", "structure": {"cell": {"a": 7.549, "c": 4.882}, "sites": [["Be", "4e", 0.1342, 0.6342, 0.0417], ["Cm", "4e", 0.3412, 0.8412, 0.4958], ["Ge", "2a", 0, 0, 0], ["O", "2c", 0, 0.5, 0.1713], ["O", "4e", 0.1426, 0.6426, 0.7184], ["O", "8f", 0.0786, 0.8273, 0.2055]], "relaxed_in": "r²SCAN", "starting_structure": "a guess, made by putting other elements into another crystal's structure, with its cell estimated from like compounds, by learned potentials and a fit to DFT's volumes"}, "values": {"is_altermagnet": true, "largest_spin_moment_within_a_sphere_μB": 6.42, "wave_type": "d", "mean_splitting_in_the_top_1_eV_of_filled_states_eV": 0.006, "mean_splitting_in_the_bottom_1_eV_of_empty_states_eV": 0.004, "largest_splitting_in_those_filled_states_eV": 0.035, "is_clearly_below_other_sorts_of_order": false, "best_other_order_less_best_altermagnet_meV_per_magnetic_atom": -0.1}, "ground_state": {"method": "r²SCAN", "program": "dft", "energy_above_hull_meV_per_atom": 0, "magnetic_order": "antiferromagnetic"}, "notes_on_the_results": {"notes": ["In the calculated order, spins are opposed in all of the Cm–Cm pairs at 3.39 Å and in half at 4.02 Å. The real crystal's pattern can be another.", "It is an altermagnet, of d-wave type. No translation or inversion takes one spin's atoms to the other's, but a twofold rotation does. So the two spins' bands are split, with a sign that changes across two surfaces through Γ. Of the orders that were searched, the best that isn't an altermagnet lies within 0.5 meV per Cm of it, which is too close to rank. That compares the best order of each sort on the structure and k-points of the search's rougher runs, and so leaves out what each gains by relaxing. An order that alternates from cell to cell is no altermagnet. For each of the 7 distinct ways to double the cell, the one that is most like this order was also run, with no atom moved from this order's own relaxed structure. The lowest of those, which alternates across the (001) planes, lies within 0.5 meV per Cm of it, which is too close to rank. The energy that is given for the best other order counts the lowest of the doubled cells too.", "The splittings leave out spin–orbit coupling, and are between each band and the same band of the other spin at its k-point. A mean splitting is over a mesh of 251 k-points that is skewed to keep off the planes where symmetry allows no splitting. The largest splitting found in the top 1 eV of the filled states is 0.035 eV, between −0.57 and −0.53 eV from the valence top, at a point near k = (0.36, 0.07, 0.27). Bands are paired in order of energy, which understates a splitting where they cross. Here k is in the reciprocal axes of the conventional cell."]}, "run_times": {"this_property": ["r²SCAN single point with band energies (24 atoms, 144 k-points, bands at 125 k-points, spin-polarised): 3.9 min on 16 vCPUs (Intel Xeon).", "r²SCAN single point, 8 runs (spin-polarised): from 41 s to 2.1 min (both of those: 48 atoms, 32 k-points) on 16 vCPUs (Intel Xeon), summing to 8.8 min.", "Together these used 3.4 vCPU-hours."]}}